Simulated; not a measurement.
{"formula": "C6H5IO", "space_group": "P2_1/c", "property": "orbital make-up of the electronic states", "method": {"name": "r²SCAN+rVV10, with Löwdin's projections of the states", "program": "our DFT code", "known_error": "In our tests on 61 crystals, our DFT code and VASP agreed within 0.05 eV on a centre and 1 point on a share nine times in ten, but another choice of orbitals often changes a share by 10 to 60% of itself, and typically moves a centre by 0.1 eV, or by 0.3 for an early metal's d and 0.7 for a metal's p."}, "notes": ["Our DFT code projects the states on free atoms' orbitals, made orthogonal by Löwdin's method, and our own script averages over energy, so counts and shares are approximate.", "A shell's centre is the mean energy of the middle 80% of its filled states, over all its element's atoms, and its marks are the means around their 10% and 90% points. Its count includes its share of the bonds, so a formally empty shell has one too.", "Energies are from the valence-band top, and states are counted down to −12 eV. A shell may have gaps between its marks, so its centre is a mean and needn't be a level. Weight in a distant band can pull a mark far out, and the centre too.", "The shares of the highest filled and the lowest empty state are means over any states that are degenerate with them. Those within 0.3 eV can differ, since a flatter band nearby can outweigh that state.", "The rest of the states lies in shells that aren't named, such as most elements' outer s, or in no orbital, as between the atoms.", "These states are calculated without spin–orbit coupling, which would split I 5p.", "The remaining notes are on the crystal's structure and ground state.", "The gap in r²SCAN+rVV10 is typically 20 to 30% too narrow, by our tests."], "caution": "Some of these results are doubtful; see the notes after them.", "values": {"filled_shells": {"C 2p": {"electrons_per_atom": 2.9, "centre_eV": -5.04, "lower_mark_eV": -9.7, "upper_mark_eV": -1.6}, "H 1s": {"electrons_per_atom": 0.7, "centre_eV": -6.28, "lower_mark_eV": -10.2, "upper_mark_eV": -3.6}, "O 2p": {"electrons_per_atom": 4.8, "centre_eV": -2.2, "lower_mark_eV": -5.7, "upper_mark_eV": -0.3}, "I 5p": {"electrons_per_atom": 3.7, "centre_eV": -3.42, "lower_mark_eV": -6.4, "upper_mark_eV": -0.4}}, "shares_within_0.3_eV_of_the_valence_band_top_percent": {"O 2p": 56, "I 5p": 35, "C 2p": 4, "the rest": 5}, "shares_within_0.3_eV_of_the_conduction_band_bottom_percent": {"C 2p": 35, "I 5p": 34, "O 2p": 18, "H 1s": 1, "the rest": 12}, "shares_of_the_highest_filled_state_percent": {"O 2p": 52, "I 5p": 41, "C 2p": 2, "the rest": 5}, "shares_of_the_lowest_empty_state_percent": {"C 2p": 41, "I 5p": 29, "O 2p": 17, "H 1s": 1, "the rest": 12}}, "structure": {"cell": {"a": 14.204, "b": 5.72, "c": 7.291, "beta": 100.33}, "sites": [["C", "4e", 0.1153, 0.1031, 0.365], ["C", "4e", 0.1172, 0.6143, 0.9515], ["C", "4e", 0.2005, 0.2163, 0.3517], ["C", "4e", 0.2042, 0.7208, 0.023], ["C", "4e", 0.2881, 0.1131, 0.4241], ["C", "4e", 0.2885, 0.6055, 1.0073], ["H", "4e", 0.0474, 0.1846, 0.3082], ["H", "4e", 0.0511, 0.7023, 0.9643], ["H", "4e", 0.2001, 0.1146, 0.7845], ["H", "4e", 0.2058, 0.6101, 0.5902], ["H", "4e", 0.3535, 0.2059, 0.4131], ["O", "4e", 0.4093, 0.5676, 0.3566], ["I", "4e", 0.4202, 0.7298, 0.6075]], "relaxed_in": "r²SCAN+rVV10", "starting_structure": "a measured one from the Crystallography Open Database"}, "ground_state": {"method": "r²SCAN+rVV10", "program": "our DFT code", "energy_above_hull_meV_per_atom": 383, "magnetic_order": "none"}, "notes_on_the_results": {"notes": ["What a shell has below the lowest energy that is counted, as in the 2s bands of N, O and F, is left out, so its count can be short. That limit may run through a band here, so the marks and centres of H 1s may depend on it.", "The remaining notes are on the crystal's structure and ground state.", "Another structure of this formula, a measured one (COD 4508672) in space group P2_12_12_1, made of separate C₆H₅OI molecules, lies 172 meV per atom below the crystal."]}, "run_times": {"this_property": ["Our DFT code, r²SCAN+rVV10 single point with density of states (52 atoms, 60 k-points, 320-point k-mesh for the density of states): 73 s on 16 vCPUs (AMD EPYC)."]}}